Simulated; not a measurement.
{"material": "amorphous Hf₆₀La₃₃Sc₇ oxide", "family": "amorphous high-κ oxides", "design": {"base": "Hf", "second": "La", "second_percent": 33, "third": "Sc", "third_percent": 7, "fourth": null, "fourth_percent": 0, "nitrogen": 0}, "nominal_atomic_percent": {"Hf": 21.43, "La": 11.79, "O": 64.29, "Sc": 2.5}, "method": "One cell of this glass, which learned potentials quenched from the melt and DFT then relaxed. One cell's values scatter about the glass's. Springs kept the hot anions from pairing. So fast a quench leaves more disorder than a real glass has, and the composition may really crystallise or unmix. VASP then calculated the cells in r²SCAN+rVV10 at one k-point, without spin. A cell counts as relaxed if no force is over 0.15 eV/Å. A learned potential proposes how the ions follow a strain or a field, and directions in which it slides are pinned. That can leave one cell's modulus a fifth too high. The moduli are Voigt's averages, an upper bound. Neighbours are counted within 1.32 times the cation's usual distance to its three nearest anions, and their means are over the cations. The mean bond length averages each kind of bond's median. The formation energy is from the elements' crystals and molecules, whose runs had their own cutoff and k-meshes, with no correction. The electrons' responses are plain r²SCAN's. The spectrum is of independent electrons on a finer mesh, with the empty bands raised by HSE06's shift. Tauc's line is fitted where α is 30,000 to 200,000 per cm, and no gap is given where it ends well below the cells' lowest transitions. The index is at 633 nm, from ε∞ in a finite field, with that spectrum's dispersion.", "check_against_measurements": {"summary": "Against measurements on dense films and bulk glasses of oxides and oxynitrides, this method's mean error, and its root-mean-square error in a change, were: density 1% low and 5% (45 cases); Young's modulus 18% low and 21% (29 cases); index 1% high and 3% (34 cases); dielectric constant κ 3% low and 37% (76 cases); Tauc gap 13% low and 23% (31 cases, and 1 with no value). Over amorphous materials of all sorts, they were 1% high and 2% for 50 bond lengths, and 1% high and 13% for 53 coordination numbers. No formation energy or thermal conductivity was compared.", "properties": {"density": {"bar": "met", "least_change_taken_as_resolved": "12%"}, "Young's modulus": {"bar": "missed, with an error in a change of 21% (23% among films), against a bar of 11% and 64% for predicting no change", "least_change_taken_as_resolved": "26%"}, "refractive index": {"bar": "missed, with an error in a change of 4.1% among films, against a bar of 3.5% and 19% for predicting no change", "least_change_taken_as_resolved": "7%"}, "dielectric constant κ": {"bar": "missed, with an error in a change of 37% (45% among films), against a bar of 15% and 90% for predicting no change", "least_change_taken_as_resolved": "57%"}, "Tauc gap": {"bar": "missed, with an error in a change of 23%, against a bar of 9% and 39% for predicting no change", "least_change_taken_as_resolved": "26%"}, "mean bond length": {"bar": "missed, with an error in a change of 2.7% among films, against a bar of 2% and 22% for predicting no change", "least_change_taken_as_resolved": "4%"}, "mean coordination number": {"bar": "missed, with an error in a change of 13% (15% among films), against a bar of 10% and 69% for predicting no change", "least_change_taken_as_resolved": "17%"}}}, "known_limit": "In the comparison with measurements, five of nine films with much La or Zr had a calculated κ of 1.6 to 1.8 times the measured one, though two of LaLuO₃ had a third too little. So a rise in κ that comes from adding either may not be real.", "atoms_in_the_cell": {"Hf": 21, "La": 12, "O": 63, "Sc": 2}, "density_g_per_cm3": 7.889, "youngs_modulus_gpa": 118.971, "mean_coordination": 6.429, "mean_bond_length_angstrom": 2.253, "formation_energy_ev_per_atom": -3.765, "bulk_modulus_gpa": 105.415, "shear_modulus_gpa": 45.343, "failures": [], "structure_from_the_learned_potential": {"cubic_cell_side_angstrom": 11.149, "positions_angstrom": {"Hf": [[1.922, 7.194, 4.488], [8.372, 10.895, 0.193], [7.407, 5.425, 6.901], [10.356, 7.244, 6.301], [2.0, 3.022, 10.858], [9.391, 1.475, 3.572], [4.058, 7.56, 7.606], [5.771, 9.548, 10.155], [1.971, 6.451, 10.613], [8.293, 6.875, 3.901], [7.251, 4.267, 1.94], [5.202, 6.162, 4.83], [7.864, 2.984, 9.702], [1.888, 0.837, 3.354], [10.899, 4.692, 4.828], [8.75, 2.09, 6.652], [2.757, 9.104, 1.227], [10.364, 4.098, 1.287], [5.245, 1.834, 8.471], [10.862, 8.66, 9.733], [5.15, 7.224, 1.741]], "La": [[7.726, 9.042, 7.19], [5.088, 5.107, 9.781], [4.183, 10.748, 5.928], [10.308, 5.261, 9.053], [4.671, 1.23, 1.06], [2.616, 3.253, 6.785], [6.598, 10.024, 3.323], [10.959, 1.345, 9.273], [10.747, 9.337, 2.377], [5.886, 2.585, 4.59], [2.862, 4.15, 3.025], [0.71, 10.398, 6.6]], "O": [[10.226, 8.838, 7.74], [5.327, 5.88, 7.082], [2.205, 0.885, 7.499], [6.384, 7.562, 3.325], [2.273, 10.589, 4.687], [8.699, 11.145, 2.289], [3.76, 7.487, 5.556], [10.07, 2.784, 5.168], [8.721, 8.233, 2.268], [8.829, 2.948, 2.381], [7.215, 1.73, 8.097], [3.256, 6.417, 8.99], [6.78, 5.05, 3.708], [3.793, 9.916, 10.776], [6.335, 5.685, 0.848], [7.243, 4.746, 8.849], [0.014, 5.343, 6.775], [4.977, 11.051, 8.755], [7.987, 1.101, 4.904], [2.625, 2.209, 1.773], [3.097, 1.478, 10.25], [0.7, 6.985, 9.1], [1.161, 8.248, 0.132], [3.572, 7.237, 0.474], [1.815, 5.198, 4.867], [2.311, 2.381, 4.56], [3.12, 9.334, 7.652], [8.816, 6.683, 7.64], [5.685, 8.266, 8.537], [1.702, 8.165, 2.791], [6.957, 6.964, 5.62], [11.092, 0.432, 3.655], [4.406, 4.318, 4.956], [8.885, 1.411, 10.525], [1.15, 3.348, 9.064], [4.516, 9.105, 2.217], [6.44, 8.137, 0.308], [6.27, 9.852, 5.62], [3.942, 6.319, 3.162], [8.664, 4.184, 0.017], [9.461, 3.097, 8.336], [1.04, 8.144, 5.987], [4.735, 1.8, 6.513], [4.968, 0.565, 3.538], [1.772, 10.729, 1.728], [9.977, 0.601, 7.236], [5.711, 3.018, 2.162], [10.967, 6.717, 4.23], [0.855, 10.345, 9.203], [0.301, 4.044, 2.943], [4.119, 3.508, 8.495], [9.461, 7.28, 10.394], [5.971, 2.634, 10.331], [10.089, 9.894, 0.125], [0.449, 5.227, 0.138], [6.387, 10.849, 0.637], [0.133, 2.537, 0.395], [9.094, 8.402, 5.132], [7.681, 9.995, 9.613], [7.392, 3.58, 6.171], [8.904, 5.66, 2.158], [9.058, 5.552, 5.288], [3.077, 4.648, 0.083]], "Sc": [[8.197, 7.065, 0.675], [2.86, 10.834, 9.13]]}}, "structure_relaxed_by_dft": {"cubic_cell_side_angstrom": 11.109, "positions_angstrom": {"Hf": [[1.941, 7.144, 4.435], [8.358, 10.851, 0.2], [7.4, 5.422, 6.874], [10.362, 7.191, 6.284], [2.065, 2.987, 10.786], [9.346, 1.47, 3.583], [4.048, 7.554, 7.554], [5.766, 9.528, 10.089], [1.945, 6.425, 10.563], [8.297, 6.849, 3.887], [7.202, 4.238, 1.959], [5.206, 6.174, 4.81], [7.804, 2.967, 9.67], [1.885, 0.816, 3.339], [10.853, 4.637, 4.805], [8.646, 2.036, 6.65], [2.752, 9.066, 1.201], [10.33, 4.031, 1.263], [5.11, 1.853, 8.557], [10.823, 8.622, 9.69], [5.136, 7.22, 1.725]], "La": [[7.755, 9.05, 7.167], [5.092, 5.177, 9.757], [4.173, 10.758, 5.921], [10.234, 5.221, 9.042], [4.685, 1.208, 1.099], [2.576, 3.297, 6.767], [6.608, 9.99, 3.328], [10.896, 1.337, 9.228], [10.714, 9.328, 2.373], [5.819, 2.595, 4.628], [2.906, 4.113, 2.994], [0.686, 10.349, 6.553]], "O": [[10.21, 8.804, 7.696], [5.329, 5.901, 7.048], [2.138, 0.906, 7.483], [6.382, 7.526, 3.305], [2.265, 10.516, 4.651], [8.688, 11.085, 2.294], [3.741, 7.478, 5.519], [10.002, 2.744, 5.182], [8.697, 8.194, 2.249], [8.76, 2.893, 2.347], [7.103, 1.752, 8.101], [3.235, 6.441, 8.947], [6.766, 5.03, 3.727], [3.79, 9.888, 10.723], [6.302, 5.652, 0.855], [7.242, 4.762, 8.827], [0.039, 5.271, 6.747], [4.97, 10.978, 8.684], [7.904, 1.08, 4.873], [2.601, 2.184, 1.697], [3.265, 1.504, 10.122], [0.679, 6.943, 9.038], [1.165, 8.225, 0.102], [3.568, 7.204, 0.457], [1.802, 5.143, 4.824], [2.411, 2.333, 4.531], [3.097, 9.321, 7.605], [8.824, 6.656, 7.62], [5.677, 8.226, 8.507], [1.687, 8.142, 2.756], [6.97, 6.97, 5.599], [11.052, 0.424, 3.684], [4.385, 4.352, 4.97], [8.838, 1.428, 10.517], [1.144, 3.316, 9.023], [4.513, 9.09, 2.197], [6.422, 8.093, 0.281], [6.243, 9.826, 5.614], [3.906, 6.322, 3.153], [8.646, 4.186, 0.004], [9.407, 3.052, 8.291], [1.07, 8.088, 5.952], [4.671, 1.844, 6.572], [4.938, 0.559, 3.526], [1.767, 10.699, 1.7], [9.831, 0.514, 7.21], [5.592, 3.062, 2.221], [10.937, 6.658, 4.198], [0.855, 10.305, 9.168], [0.282, 3.914, 2.939], [4.059, 3.581, 8.514], [9.417, 7.268, 10.349], [5.928, 2.688, 10.36], [10.082, 9.877, 0.113], [0.412, 5.228, 0.151], [6.376, 10.8, 0.635], [0.167, 2.509, 0.338], [9.119, 8.383, 5.105], [7.682, 9.974, 9.563], [7.352, 3.572, 6.161], [8.866, 5.608, 2.172], [9.038, 5.525, 5.285], [3.051, 4.644, 0.104]], "Sc": [[8.166, 7.007, 0.669], [2.847, 10.767, 9.078]]}}, "run_times": ["melt and quench on the learned potential PET-MAD-S 1.6 (with VASP's single points, to correct its pressure), 6 runs (98 to 101 atoms): 8,940 to 13,929 s each on 4 vCPUs (AMD EPYC).", "r²SCAN+rVV10 relaxation in VASP, 6 runs (98 to 101 atoms): 363 to 12,028 s each on 16 vCPUs (AMD EPYC, Intel Xeon).", "r²SCAN response to a field in VASP, 4 runs (98 to 101 atoms): 2,256 to 3,784 s each on 16 vCPUs (AMD EPYC, Intel Xeon).", "r²SCAN+rVV10 force constants in VASP, 4 runs (98 to 101 atoms): 871 to 2,076 s each on 16 vCPUs (AMD EPYC, Intel Xeon).", "r²SCAN+rVV10 elastic constants in VASP, 6 runs (98 to 101 atoms): 1,304 to 4,141 s each on 16 vCPUs (AMD EPYC, Intel Xeon).", "HSE06 levels in VASP, 4 runs (98 to 101 atoms): 256 to 661 s each on 16 vCPUs (AMD EPYC, Intel Xeon).", "r²SCAN optical spectrum in VASP, 4 runs (98 to 101 atoms): 968 to 1,320 s each on 16 vCPUs (AMD EPYC)."]}